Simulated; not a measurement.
{"fragment": "NH3", "formula": "H3N", "face": "NbSi₂(10-12)", "about": "Part of a network of reactions for the thermal atomic layer deposition of NbSi2 on itself. The slab was cut from the crystal at rev-vdW-DF2's lattice (a = 4.810, c = 6.607 Å), and is 7.6 Å thick, with its lowest 52% of atoms held and Si outermost. In rev-vdW-DF2 it had the lowest surface energy, by only 1 to 3%, of 24 endings of 6 low-index faces that aren't polar, each in its smallest cell, at chemical potentials midway between those of the film's equilibria with its two neighbouring solids. In rev-vdW-DF2's tests of this slab with Cl, CO and an adatom, a finer k-mesh than the energies' moved an energy of adsorption by up to 0.006 eV (0.5%), a wider cell (where the site was the same) by 0.01 eV (1.0%), and more held layers by 0.03 eV (2.5%), where the percentages are of those energies' mean size.", "method": "Plane-wave PAW DFT. rev-vdW-DF2 made the structures and vibrations, from starts that learned potentials proposed, and r²SCAN+rVV10, optB88-vdW and RPBE are single points on those structures. optB88-vdW is close kin to rev-vdW-DF2, so their agreement shows little, and RPBE has no dispersion, so it binds large fragments too weakly. A star marks what is adsorbed. Each fragment is alone in its cell on a clean face, where a film that grows is crowded and rough. Energies are electronic, with no zero-point energy unless they say so. The slab is Nb27Si60, with its lowest 45 atoms held, in a cell of 1.53 nm² by 22.5 Å, with a dipole correction. Its k-mesh is 2×2 shifted for structures and 3×3 shifted for energies, which are extrapolated from a Gaussian smearing of 0.2 eV. Each energy had a search for lower electronic states. rev-vdW-DF2's also tested for a magnet, and the other methods have spin only where it found one. Free molecules and solids were relaxed in rev-vdW-DF2 too, in cells and meshes of their own, and each method has one cutoff for them and the slab. Atoms count as bonded within 1.22 times the sum of their covalent radii plus 0.1 Å, and hollows of different stacking aren't told apart. Wavenumbers are with the slab held still, so by the reduced mass the stretch of a bond to one of its atoms is too low, by up to about half where that atom is much the lighter.", "search": "The learned potential PET-MAD relaxed 32 starts, which were made by docking it at random sites. It then tried 16 changes to the lowest. Another learned potential relaxed 96 more starts. DFT relaxed 4 of the proposed structures.", "known_errors": ["Against 9 binding energies of H, O and small molecules on Ru, Rh and Ir, derived from measurements, the mean absolute error was 0.33 eV (29% of the mean size) in rev-vdW-DF2, 0.49 (43%) in r²SCAN+rVV10, 0.33 (29%) in optB88-vdW and 0.29 (25%) in RPBE. In rev-vdW-DF2, all of them were too strong. RPBE's error is mostly that of NH₃ and two alkanes, which it binds too weakly or not at all. In rev-vdW-DF2, 7 differences between them of over 0.2 eV (0.61 on average) were 25% off, and 100% had the right sign. So rev-vdW-DF2 missed our pass mark (0.2 eV and 25%, with differences under 50% off and 85% right in sign). Trends between faces are barely tested. No measured case had a halogen, a precursor or a large ligand, or was on Mo or a compound.", "A random 75 early fragments were searched again, about three times as hard and from another seed. In rev-vdW-DF2 that found a state over 0.1 eV lower (3% of a mean formation energy) in 6 of them, by at most 0.8 eV. The larger ones among them had had about 50 to 65 starts on PET-MAD, where later ones have 112."], "adsorption_energy_eV": {"reaction": "NH3(g) → NH3*", "rev-vdW-DF2": -0.9, "r²SCAN+rVV10": -0.98, "optB88-vdW": -0.88, "RPBE": -0.46, "range": "0.52 eV, 65% of their mean size (0.10 eV without RPBE)", "signs": "agree"}, "desorption": {"about": "Whole, by detailed balance with an ideal gas, assuming that every collision sticks with no barrier, on 15 sites a nm². It may react sooner. The adsorbate's atoms vibrate harmonically on a rigid slab, with imaginary modes and those under 50 cm⁻¹ raised to that, which understates the entropy of what is loosely bound.", "°C": [200, 300, 400], "rev-vdW-DF2_zero_point_change_on_adsorbing_eV": 0.11, "free_energy_of_adsorption_at_10_Pa_eV": {"rev-vdW-DF2": [0.29, 0.51, 0.74], "r²SCAN+rVV10": [0.21, 0.43, 0.66], "optB88-vdW": [0.3, 0.53, 0.75], "RPBE": [0.72, 0.95, 1.17]}, "log10_rate_constant_per_s": {"rev-vdW-DF2": [7.4, 8.8, 9.8], "r²SCAN+rVV10": [6.5, 8.1, 9.2], "optB88-vdW": [7.5, 8.9, 9.8], "RPBE": [12.0, 12.6, 13.0], "range": [5.5, 4.5, 3.8], "range_without_RPBE": [1.0, 0.8, 0.6]}}, "in_rev-vdW-DF2": {"bonded": "N to 1 Nb", "bonds_to_the_slab_Å": {"N1–Nb(s)": [2.4]}, "own_bonds_Å": {"N1–H2": 1.02, "N1–H3": 1.03, "N1–H4": 1.03}, "bader_charge_e": 0.05, "bader_charges_e": {"N1": -1.07, "H2": 0.37, "H3": 0.38, "H4": 0.37}, "work_function_eV": {"clean": 4.98, "with_it": 4.39}, "d_band_centre_of_the_bonded_atoms_when_clean_eV": 0.64, "largest_move_of_a_slab_atom_Å": 0.12, "wavenumbers_cm-1": "108 147 208 292 570 580 1176 1585 1586 3315 3424 3437", "poses_and_their_eV_above_it_on_the_structures_mesh": [["N to 1 Nb", 0.0], ["N to 1 Nb", 0.02], ["N to 1 Nb", 0.08], ["N to 1 Si", 0.17]], "structure_Å": "N1 0.00 0.00 1.77; H2 -0.20 -0.90 2.21; H3 -0.75 0.65 2.03; H4 0.87 0.36 2.17; Nb(s) 0.08 -0.24 -0.62"}, "run_times": ["a search for a fragment's poses with the learned potential PET-MAD (91 atoms): 166 s on 16 vCPUs (AMD EPYC).", "relaxations with a learned potential, and not DFT (91 atoms): 10 s on one shared H100.", "rev-vdW-DF2 relaxation of a slab, 5 runs (87 to 91 atoms): 33 to 197 s each on 16 vCPUs (AMD EPYC, Intel Xeon).", "rev-vdW-DF2 single point on a slab, with a search for lower electronic states, 3 runs (87 to 91 atoms): 16 to 177 s each on 16 vCPUs (AMD EPYC).", "r²SCAN+rVV10 single point on a slab, with a search for lower electronic states, 2 runs (87 to 91 atoms): 110 to 126 s each on 16 vCPUs (AMD EPYC).", "optB88-vdW single point on a slab, with a search for lower electronic states, 2 runs (87 to 91 atoms): 36 to 106 s each on 16 vCPUs (AMD EPYC, Intel Xeon).", "RPBE single point on a slab, with a search for lower electronic states, 2 runs (87 to 91 atoms): 31 s each on 16 vCPUs (AMD EPYC).", "rev-vdW-DF2 force constants of an adsorbate by finite differences in the DFT code (91 atoms): 573 s on 16 vCPUs (Intel Xeon)."]}